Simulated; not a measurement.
{"formula": "MgGa2SnO6", "space_group": "R3", "property": "effective masses", "method": {"name": "r²SCAN without spin–orbit coupling or phonons, as the bare bands' conductivity masses, averaged over each edge's carriers at 300 K", "program": "The DFT code and BoltzTraP2 26.3.1", "known_error": "In our tests against HSE06 with spin–orbit coupling, r²SCAN's mean masses were 8% off for the electrons of 12 semiconductors and 13% off for the holes of nine, which were mostly too light."}, "notes": ["A carrier's mass is the harmonic mean over directions.", "The distance to the next band is the least at one k-point, among the states within 0.1 eV of the edge.", "Coordinates of k are in the reciprocal axes of the conventional cell.", "The remaining notes are on the crystal's structure and ground state.", "The gap in r²SCAN is typically 20 to 30% too narrow, by our tests."], "structure": {"cell": {"a": 5.12, "c": 13.753}, "sites": [["Mg", "3a", 0, 0, 0], ["Ga", "3a", 0, 0, 0.2129], ["Ga", "3a", 0, 0, 0.7105], ["Sn", "3a", 0, 0, 0.5014], ["O", "9b", 0.0378, 0.3553, 0.7733], ["O", "9b", 0.0427, 0.6855, 0.2727]], "relaxed_in": "r²SCAN", "starting_structure": "a calculated one from the Alexandria database"}, "values": {"electron_mass_mₑ": 0.28, "electron_density_of_states_mass_mₑ": 0.27, "effective_density_of_conduction_states_at_300_K_per_cm3": 3.6e+18, "conduction_bottom_at": "Γ", "distance_to_the_next_conduction_band_eV": 3.49, "hole_mass_mₑ": 2.7, "hole_masses_by_direction_mₑ": {"in the ab plane": 2.9, "along c": 2.3}, "hole_density_of_states_mass_mₑ": 8.0, "effective_density_of_valence_states_at_300_K_per_cm3": 5.7e+20, "valence_top_at": "near k = (0.17, 0.17, 0)", "distance_to_the_next_valence_band_eV": 0.07}, "ground_state": {"method": "r²SCAN", "program": "dft", "energy_above_hull_meV_per_atom": 59, "magnetic_order": "none"}, "run_times": {"this_property": ["r²SCAN single point with band energies, 2 runs (10 atoms, 98 k-points): 9 s (bands at 1 k-point) and 23 s (bands at 90 k-points) on 4 vCPUs (AMD EPYC).", "r²SCAN single point with band energies, 4 runs (10 atoms, 98 k-points): from 9 s to 13 s (both of those: bands at 320 k-points) on 16 vCPUs (AMD EPYC), summing to 47 s.", "BoltzTraP2, band interpolation and Boltzmann transport (10 atoms, 6 bands, 600 irreducible k-points): 9 s on 4 vCPUs (AMD EPYC).", "Together these used 15 vCPU-minutes."]}}